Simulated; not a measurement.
{"step": "CCCHO* → CHCC* + O*", "face": "Rh(100)", "about": "Part of a network of reactions for the thermal atomic layer deposition of Rh on itself. The slab was cut from the crystal at rev-vdW-DF2's lattice (a = 3.811 Å), and is 7.6 Å thick, with its lowest 60% of atoms held. In rev-vdW-DF2 its surface energy is 14% above that of the lowest face that was tried, (111). In rev-vdW-DF2's tests of this slab with Cl, CO and an adatom, a finer k-mesh than the energies' moved an energy of adsorption by up to 0.01 eV (0.6%), a wider cell (where the site was the same) by 0.007 eV (0.4%), and more held layers by 0.02 eV (1.1%), where the percentages are of those energies' mean size.", "method": "Plane-wave PAW DFT in our DFT code. rev-vdW-DF2 made the structures and vibrations, from starts that learned potentials proposed, and r²SCAN+rVV10, optB88-vdW and RPBE are single points on those structures. optB88-vdW is close kin to rev-vdW-DF2, so their agreement shows little, and RPBE has no dispersion, so it binds large fragments too weakly. A star marks what is adsorbed. Each fragment is alone in its cell on a clean face, where a film that grows is crowded and rough. Energies are electronic, with no zero-point energy unless they say so. The slab is Rh80, with its lowest 48 atoms held, in a cell of 1.16 nm² by 25 Å, with a dipole correction. Its k-mesh is 2×2 shifted for structures and 3×3 for energies, which are extrapolated from a Gaussian smearing of 0.2 eV. Each energy had a search for lower electronic states. rev-vdW-DF2's also tested for a magnet, and the other methods have spin only where it found one. Wavenumbers are with the slab held still, so by the reduced mass the stretch of a bond to one of its atoms is too low, by up to about half where that atom is much the lighter. Reactants and products are each at their lowest found, and apart, from runs that aren't among those timed here. Atoms count as bonded within 1.22 times the sum of their covalent radii plus 0.1 Å, and hollows of different stacking aren't told apart.", "search": "The learned potential PET-MAD began 18 scans and 40 guesses with the bonds half made, and refined the lowest, which it also tried at 24 other places. Another learned potential climbed from 32 copies of the lowest tops. DFT tried 1 of the lowest paths, and a lower one may exist. Moves between sites and conformers are taken to be faster than the step. One calculator jumped between all these structures, which is the likely cause of any warning on its trajectory's energy.", "known_errors": ["Against 15 barriers of small molecules on Ru, Rh, Ir and NiAl, derived from measurements (three are those of functionals that match molecular beams, one of them RPBE), the mean absolute error was 0.41 eV (46% of the mean size) in rev-vdW-DF2, 0.50 (55%) in r²SCAN+rVV10, 0.35 (39%) in optB88-vdW and 0.16 (18%) in RPBE. On average rev-vdW-DF2 put the 7 from the gas 0.56 eV (77%) too low, the 5 splittings on the surface 0.29 eV (31%) too low and the 3 recombinations 0.28 eV (22%) too high. In rev-vdW-DF2, 29 differences between them of over 0.2 eV (0.87 on average) were 58% off, and 86% had the right sign. So rev-vdW-DF2 missed our pass mark (0.2 eV and 25%, with differences under 50% off and 85% right in sign). RPBE met it. Trends between faces are barely tested. No measured case had a halogen, a precursor or a large ligand, or was on Mo or a silicide.", "A random 162 steps were searched again on PET-MAD alone, about three times as hard and from another seed. In rev-vdW-DF2 its top was over 0.1 eV lower (about 14% of a typical barrier) in 24, and that much higher in 11. Only 10 of the lower ones were converged saddles that lead to the products, and those were at most 0.5 eV lower.", "As a test of the program alone, VASP made r²SCAN+rVV10 single points on the same structures for 1099 steps of smaller fragments without spin. Its barriers differed from our DFT code's by a mean 0.004 eV (0.6% of their mean size), and by at most 0.03."], "outcome": "The top is a saddle that was converged on DFT's forces, with a negative curvature along its mode. DFT relaxations from its two sides gave the structures before and after it. Those could stop at 0.05 eV/Å, so either may be a shelf and no true minimum.", "top_above_the_reactants_eV": {"rev-vdW-DF2": 1.27, "r²SCAN+rVV10": 1.38, "optB88-vdW": 1.23, "RPBE": 1.29, "range": "0.15 eV, 12% of their mean size (0.15 eV without RPBE)"}, "reaction_energy_eV": {"rev-vdW-DF2": 0.5, "r²SCAN+rVV10": 0.46, "optB88-vdW": 0.54, "RPBE": 0.6, "range": "0.14 eV, 27% of their mean size (0.08 eV without RPBE)", "signs": "agree"}, "rates": {"about": "By transition-state theory, at kT/h over the highest in free energy of the top and the two sides, with no tunnelling, diffusion or count of equivalent paths. Where two fragments meet, a constant is per site, and is to be multiplied by both coverages. The adsorbate's atoms vibrate harmonically on a rigid slab, with imaginary modes and those under 50 cm⁻¹ raised to that, which understates the entropy of what is loosely bound.", "°C": [200, 300, 400], "forward": {"rev-vdW-DF2_zero_point_change_to_the_top_eV": -0.08, "rev-vdW-DF2_prefactor_over_the_top_at_300_°C_per_s": "1.0e+13", "log10_rate_constant_per_s": {"rev-vdW-DF2": [0.2, 2.5, 4.1], "r²SCAN+rVV10": [-0.9, 1.6, 3.3], "optB88-vdW": [0.7, 2.9, 4.4], "RPBE": [0.0, 2.4, 4.0], "range": [1.6, 1.3, 1.1], "range_without_RPBE": [1.6, 1.3, 1.1]}}, "backward": {"rev-vdW-DF2_zero_point_change_to_the_top_eV": 0.04, "rev-vdW-DF2_prefactor_over_the_top_at_300_°C_per_s": "2.3e+12", "log10_rate_constant_per_s": {"rev-vdW-DF2": [3.8, 5.2, 6.3], "r²SCAN+rVV10": [2.2, 4.0, 5.2], "optB88-vdW": [4.7, 6.0, 7.0], "RPBE": [4.7, 6.0, 7.0], "range": [2.5, 2.0, 1.8], "range_without_RPBE": [2.5, 2.0, 1.8]}}}, "in_rev-vdW-DF2": {"apart": {"CCCHO*": "C to 4 Rh; C to 2 Rh; C to 1 Rh; O to 2 Rh", "CHCC*": "C to 4 Rh; C to 2 Rh (×2)", "O*": "O to 4 Rh"}, "along_the_path": {"before": {"eV_against_the_top_on_the_structures_mesh": -1.25, "parting_C3–O5_Å": 1.35, "bonded": "C to 4 Rh; C to 2 Rh; C to 1 Rh; O to 2 Rh"}, "top": {"eV_against_the_top_on_the_structures_mesh": 0.0, "parting_C3–O5_Å": 2.13, "bonded": "C to 3 Rh; C to 2 Rh; C to 1 Rh; O to 2 Rh"}, "after": {"eV_against_the_top_on_the_structures_mesh": -0.79, "parting_C3–O5_Å": 3.47, "bonded": "C to 2 Rh (×3); O to 4 Rh"}}, "at_the_top": {"bonds_to_the_slab_Å": {"C1–Rh(s)": [1.95, 2.01, 2.33], "C2–Rh(s)": [2.09, 2.14], "C3–Rh(s)": [1.98], "O5–Rh(s)": [1.94, 1.95]}, "own_bonds_Å": {"C1–C2": 1.38, "C2–C3": 1.36, "C3–H4": 1.08}, "bader_charge_e": -1.08, "bader_charges_e": {"C1": -0.23, "C2": -0.26, "C3": -0.01, "H4": 0.15, "O5": -0.72}, "work_function_eV": {"clean": 5.37, "with_it": 5.2}, "d_band_centre_of_the_bonded_atoms_when_clean_eV": -1.7, "largest_move_of_a_slab_atom_Å": 0.25, "wavenumbers_cm-1": "341i 168 254 320 359 385 391 448 450 508 711 890 1024 1478 3169", "structure_Å": "C1 0.00 0.00 1.09; C2 -1.28 -0.09 1.60; C3 -2.30 -0.92 1.95; H4 -2.78 -1.25 2.87; O5 -4.23 -0.16 1.44; Rh(s) -1.65 1.29 0.07; Rh(s) 0.99 -1.45 0.10; Rh(s) 1.08 1.28 0.08; Rh(s) -1.77 -1.62 0.18; Rh(s) -4.43 -1.54 0.09; Rh(s) -4.35 1.26 0.12"}}, "run_times": ["a search for a fragment's poses with the learned potential PET-MAD (85 atoms): 719 s on 16 vCPUs (Intel Xeon).", "a search for a step's saddles with the learned potential PET-MAD (85 atoms): 580 s on 16 vCPUs (AMD EPYC).", "rev-vdW-DF2 search for a saddle and its ends in our DFT code, with the learned potential PET-MAD choosing the steps (85 atoms): 1,612 s on 16 vCPUs (Intel Xeon).", "rev-vdW-DF2 relaxation of a slab in our DFT code (80 atoms): 67 s on 16 vCPUs (Intel Xeon).", "rev-vdW-DF2 single point on a slab in our DFT code, with a search for lower electronic states, 3 runs (80 to 85 atoms): 36 to 546 s each on 16 vCPUs (AMD EPYC, Intel Xeon).", "r²SCAN+rVV10 single point on a slab in our DFT code, with a search for lower electronic states, 2 runs (80 to 85 atoms): 157 to 379 s each on 16 vCPUs (AMD EPYC).", "optB88-vdW single point on a slab in our DFT code, with a search for lower electronic states, 2 runs (80 to 85 atoms): 101 to 129 s each on 16 vCPUs (AMD EPYC, Intel Xeon).", "RPBE single point on a slab in our DFT code, with a search for lower electronic states, 2 runs (80 to 85 atoms): 72 to 153 s each on 16 vCPUs (Intel Xeon).", "searches for saddles and their ends with a learned potential, and not DFT (85 atoms): 19 s on one shared H100.", "rev-vdW-DF2 force constants of an adsorbate by finite differences in our DFT code (85 atoms): 830 s on 16 vCPUs (Intel Xeon)."]}